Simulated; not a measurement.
{"formula": "Ru2GaSn", "space_group": "Fm-3m", "property": "Mössbauer parameters", "of": {"nucleus": "99Ru"}, "method": {"name": "r²SCAN", "program": "dft", "known_error": "In our tests its isomer shifts missed 11 measured ones by 0.06 mm/s on average, of a range of 1.9."}, "notes": ["The parameters are for atoms at rest. Velocities are for the γ ray of 89.4 keV.", "The isomer shift is against Ru metal, from the density at the nucleus by a straight line that is fitted to the measured shifts of 11 sites. Four of those are complex ions, which we calculated in salts of our own choice.", "The values leave out spin–orbit coupling."], "structure": {"cell": {"a": 6.209}, "sites": [["Ru", "8c", 0.25, 0.25, 0.25], ["Ga", "4a", 0, 0, 0], ["Sn", "4b", 0.5, 0.5, 0.5]], "relaxed_in": "r²SCAN", "starting_structure": "a calculated one from the Alexandria database"}, "values": {"sites": {"Ru": {"isomer_shift_mm_per_s": -0.7, "quadrupole_coupling_mm_per_s": 0}}}, "ground_state": {"method": "r²SCAN", "program": "dft", "energy_above_hull_meV_per_atom": 20, "magnetic_order": "none"}, "notes_on_the_results": {"notes": ["By Löwdin's projections, Ru's d orbitals hold 7.64 electrons. These counts move charge from anions to cations, so they compare only between sites with like neighbours, and to about 0.03 electron."]}, "run_times": {"this_property": ["r²SCAN single point with electric field gradients, 2 runs (4 atoms): 18 s (19×19×19 k-mesh) and 29 s (26×26×26 k-mesh) on 4 vCPUs (Intel Xeon).", "r²SCAN single point (4 atoms, 15×15×15 k-mesh): 9 s on 4 vCPUs (Intel Xeon).", "Together these used 3.7 vCPU-minutes."]}}